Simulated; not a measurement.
{"formula": "ZnFeI4", "space_group": "I-4", "property": "relaxed structure and formation energy", "method": {"name": "r²SCAN+U+rVV10 (U = 2.5 eV on Fe)", "program": "our DFT code", "known_error": "On oxides and halides with a U in our tests, it missed measured formation enthalpies by 0.03 eV per atom and volumes by 2% on average. Its competing phases and elements may have used any of our builds. Put on one zero, their energies agreed within 0.13 meV per atom in nine of ten, but about one magnetic run in fifty ended in another state."}, "notes": ["A learned potential took the relaxation's first steps, and DFT finished it. No distortion of lower symmetry was looked for, except any that an order of spins or orbitals brings, so the crystal may be unstable against one.", "The values with spin–orbit coupling rest on a further run, with no atom moved and the spins started along c. All the others leave it out. In our tests on six compounds, our DFT code and VASP differed by 0.01 eV per atom on average in the coupling's effect on the formation energy.", "The hull is built from a list of measured and predicted phases of these elements, in the same method. Most of those were relaxed by a learned potential and then loosely by DFT, which in a few left the potential's cell as it was.", "The energies of the metals with a U, and of O₂, F₂ and Cl₂, each have a shift that is fitted to measured formation enthalpies.", "The formation energy is relative to hcp Zn, Fe's fitted energy and solid I₂.", "Our list of phases has no other structure of this formula, so none was compared.", "Its gap is called direct or indirect in the zone of the magnetic cell, which is twice as large as the crystal's primitive cell and folds its bands.", "In our tests on five chlorides and bromides, the gap in r²SCAN with a U was up to 1.5 eV too narrow.", "With spin–orbit coupling a gap in r²SCAN+U+rVV10 is usually too narrow, so it needn't be nearer the real one than the gap without.", "r²SCAN+U+rVV10 can choose the wrong magnetic order, or give one to a crystal that really has none."], "caution": "Some of these results are doubtful; see the notes after them.", "structure": {"cell": {"a": 6.107, "c": 11.84}, "sites": [["Zn", "2a", 0, 0, 0], ["Fe", "2c", 0, 0.5, 0.25], ["I", "8g", 0.2558, 0.2471, 0.1234]], "relaxed_in": "r²SCAN+U+rVV10 (U = 2.5 eV on Fe)", "before_relaxation": {"source": "a calculated one from the Alexandria database", "space_group": "I-4", "cell": {"a": 6.563, "c": 11.539}, "sites": [["Zn", "2a", 0, 0, 0], ["Fe", "2c", 0, 0.5, 0.25], ["I", "8g", 0.2259, 0.2523, 0.1262]]}}, "values": {"formation_energy_eV_per_atom": -0.529, "energy_above_hull_meV_per_atom": 23, "band_gap_eV": 2.47, "gap_is_direct": true, "least_direct_gap_eV": 2.47, "density_g_per_cm3": 4.73, "volume_Å3_per_atom": 36.79, "magnetic_order": "antiferromagnetic", "kind_of_order_is_decided_in_this_method": true, "net_moment_μB_per_formula_unit": 0.0, "formation_energy_with_spin_orbit_eV_per_atom": -0.512, "band_gap_with_spin_orbit_eV": 2.24, "dimensions_of_bonding": 3, "is_polar": false, "nearest_neighbours_Å": {"Zn–I": 2.62, "Fe–I": 2.66}, "neighbours": {"Zn": "4 I at 2.62 Å [ZnI₄ tetrahedron]", "Fe": "4 I at 2.66 Å [FeI₄ tetrahedron]", "I": "1 Zn at 2.62 Å and 1 Fe at 2.66 Å (Zn–I–Fe 107°)"}, "lowest_mixture_of_other_formulas": [{"formula": "FeI2", "space_group": "C2/m", "share_of_atoms": 0.5, "formation_energy_eV_per_atom": -0.431, "structure_is_from": "the Materials Project"}, {"formula": "ZnI2", "space_group": "I4_1/acd", "share_of_atoms": 0.5, "formation_energy_eV_per_atom": -0.673, "structure_is_from": "the Materials Project"}], "energy_above_that_mixture_meV_per_atom": 23}, "notes_on_the_results": {"notes": ["Through its 4 I, Zn shares corners with 4 Fe. Through its 4 I, Fe shares corners with 4 Zn.", "Occupations of the d shells' natural orbitals, out of 1 for each spin, with U = 2.5 eV on Fe: Fe, majority 1.00 × 5 and minority 0.98, 0.11 × 2, 0.07, 0.05.", "The electrons with a U may settle in several states, and this is the lowest that a search found in this cell."]}, "run_times": {"relaxation_and_ground_state": ["The learned potential PET-OMat, first guess at the structure, which DFT may not use (6 atoms): 10 s on 4 vCPUs (Intel Xeon).", "Our DFT code, r²SCAN+U+rVV10 single point, 11 runs (spin-polarised): from 18 s (6 atoms, 32 k-points, light settings) to 45 s (12 atoms, 12 k-points, light settings) on 4 vCPUs (Intel Xeon), summing to 5.0 min.", "Our DFT code, r²SCAN+U+rVV10 single point, 3 runs (12 atoms, spin-polarised, light settings): from 7 s to 14 s (both of those: 64 k-points) on 16 vCPUs (Intel Xeon), summing to 35 s.", "Our DFT code, r²SCAN+U+rVV10 search for the lowest filling of the orbitals, 2 runs (spin-polarised, light settings): 65 s (12 atoms, 8 k-points) and 69 s (6 atoms, 16 k-points) on 4 vCPUs (Intel Xeon).", "Our DFT code, r²SCAN+U+rVV10 relaxation (6 atoms, 36 k-points, spin-polarised, 7 steps): 51 s on 4 vCPUs (Intel Xeon).", "Our DFT code, r²SCAN+U+rVV10 relaxation, 4 runs (spin-polarised): from 11 s (6 atoms, 6×6×6 k-mesh, 2 steps) to 80 s (12 atoms, 108 k-points, 2 steps) on 16 vCPUs (Intel Xeon), summing to 2.7 min.", "Our DFT code, r²SCAN+U+rVV10 single point (6 atoms, 32 k-points, light settings): 32 s on 4 vCPUs (Intel Xeon).", "Our DFT code, r²SCAN+U+rVV10 single point with band energies, 3 runs (12 atoms, spin-polarised): from 9 s (18 k-points, bands at 12 k-points) to 2.5 min (108 k-points, bands at 113 k-points) on 16 vCPUs, summing to 3.4 min.", "Our DFT code, r²SCAN+U+rVV10+SOC single point with band energies, 2 runs (12 atoms, 18 k-points): 51 s (bands at 12 k-points) and 74 s (with a search for the band edges over many further k-points) on 16 vCPUs (Intel Xeon).", "Together these used 2.9 vCPU-hours."]}}